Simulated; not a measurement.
{"formula": "Cr4Mn2Zn3N3", "space_group": "C2/c", "property": "band gap", "method": {"name": "HSE06, without phonons or spin–orbit coupling", "program": "dft", "known_error": "In our tests HSE06 left no gap in two magnets that are measured to have one of about 1 eV or more."}, "notes": ["The calculation keeps the crystal's symmetry, so it could miss a gap that needs orbitals or charges to order, or atoms to pair.", "The remaining notes are on the crystal's structure and ground state.", "r²SCAN can give a metal moments that are too large, or that the real one lacks, and can choose the wrong order."], "structure": {"cell": {"a": 8.528, "b": 4.964, "c": 13.469, "beta": 102.2}, "sites": [["Cr", "8f", 0.1109, 0.0843, 0.0841], ["Cr", "8f", 0.223, 0.0831, 0.4159], ["Mn", "8f", 0.0513, 0.4175, 0.9067], ["Zn", "4e", 0, 0.9258, 0.25], ["Zn", "8f", 0.1704, 0.4125, 0.2506], ["N", "4c", 0.25, 0.25, 0], ["N", "8f", 0.0832, 0.2501, 0.5001]], "relaxed_in": "r²SCAN", "starting_structure": "a calculated one from the Open Quantum Materials Database"}, "values": {"band_gap_eV": 0.0}, "ground_state": {"method": "r²SCAN", "program": "dft", "energy_above_hull_meV_per_atom": 67, "band_gap_eV": 0.0, "magnetic_order": "antiferromagnetic"}, "run_times": {"this_property": ["HSE06 single point with band energies, 2 runs (24 atoms, 60 k-points, bands at 12 k-points, spin-polarised): 2.5 to 7.3 min each on 16 vCPUs.", "PBEsol+U single point, 2 runs (24 atoms, 9 k-points, spin-polarised): 9 s each on 4 vCPUs (AMD EPYC).", "PBEsol+U search for the lowest filling of the orbitals (24 atoms, 9 k-points, spin-polarised, light settings): 2.9 min on 4 vCPUs (AMD EPYC).", "Together these used 2.8 vCPU-hours."]}}